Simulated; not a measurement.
{"formula": "MnTi3Sn2(PO4)6", "space_group": "R3", "property": "band gap and magnetic moments under pressure", "method": {"name": "r²SCAN+U (U = 1.7 eV on Mn and 1.4 eV on Ti), from cells of slightly less and more volume with the shape and atoms relaxed, at 0 K", "program": "dft", "known_error": "In our tests of r²SCAN on nine mostly stiff crystals without moments, the gap's dE/d ln V was on average 1.0 eV from the measured one and its dE/dP 7 meV per GPa, though a soft crystal's error per GPa can be many times that, and those tests say nothing of a magnet's slopes."}, "notes": ["The slopes leave out spin–orbit coupling, which can change them.", "The remaining notes are on the crystal's structure and ground state.", "In our tests on oxides, the gap in r²SCAN with a U missed measured ones by 0.5 eV on average, and was about as often too wide as too narrow.", "r²SCAN+U can choose the wrong magnetic order, or give one to a crystal that really has none."], "caution": "The crystal's structure or ground state is in some doubt; see the notes after the results.", "structure": {"cell": {"a": 8.36, "c": 23.463}, "sites": [["Mn", "3a", 0, 0, 0.0083], ["Ti", "3a", 0, 0, 0.1926], ["Ti", "3a", 0, 0, 0.4962], ["Ti", "3a", 0, 0, 0.7016], ["Sn", "3a", 0, 0, 0.3315], ["Sn", "3a", 0, 0, 0.8734], ["P", "9b", 0.0041, 0.2966, 0.0981], ["P", "9b", 0.0544, 0.6747, 0.2652], ["O", "9b", -0.0208, 0.8021, 0.5439], ["O", "9b", -0.0097, 0.8204, 0.2594], ["O", "9b", 0.0624, 0.2111, 0.7479], ["O", "9b", 0.0936, 0.2479, 0.0509], ["O", "9b", 0.1283, 0.4972, 0.1167], ["O", "9b", 0.1747, 0.7232, 0.3182], ["O", "9b", 0.1613, 0.462, 0.8191], ["O", "9b", 0.1853, 0.7327, 0.6037]], "relaxed_in": "r²SCAN+U (U = 1.7 eV on Mn and 1.4 eV on Ti)", "starting_structure": "a calculated one from the Materials Project"}, "values": {"gap_slope_with_pressure_meV_per_GPa": 24.7, "gap_slope_with_log_volume_eV": -1.2, "least_direct_gap_slope_with_log_volume_eV": -1.15, "log_moment_slope_with_log_volume": 0.0, "hydrostatic_bulk_modulus_GPa": 48.6}, "ground_state": {"method": "r²SCAN+U", "program": "dft", "energy_above_hull_meV_per_atom": 5, "band_gap_eV": 1.89, "band_gap_with_spin_orbit_eV": 1.88, "magnetic_order": "ferromagnetic", "kind_of_order_is_decided_in_this_method": false}, "notes_on_the_results": {"notes": ["With 2% less and more volume (steps of 0.02 in ln V), and the shape and atoms relaxed, in the same magnetic order, the pressure changes by +0.98 and −0.96 GPa, which is a bulk modulus of 48.6 GPa. Each 1% of volume changes a by 0.43% and c by 0.13%.", "The r²SCAN+U gap changes by +23 meV when squeezed and by −25 meV when stretched, so dE/d ln V is −1.20 eV and dE/dP is 24.7 meV per GPa.", "The least direct gap changes by +23 meV when squeezed and by −23 meV when stretched, so its dE/d ln V is −1.15 eV and its dE/dP is 23.6 meV per GPa.", "The integral of the spin density's size, which is 0.14 μB per atom, changes by −0.01% when squeezed and by +0.01% when stretched, so d ln m/d ln V is 0.00. The net moment doesn't change.", "The remaining notes are on the crystal's structure and ground state.", "The magnetic order is undecided, since the lowest states are too close to rank with confidence. The spins lie 8.4 Å or more apart and hardly couple, so they would be paramagnetic at all but the lowest temperatures."]}, "run_times": {"this_property": ["r²SCAN+U relaxation in a fixed cell, 7 runs (36 atoms, 98 k-points, spin-polarised): from 31 s (2 steps) to 2.8 min (8 steps) on 16 vCPUs (AMD EPYC), summing to 13 min.", "r²SCAN+U single point with band energies, 3 runs (36 atoms, 98 k-points, spin-polarised): from 52 s (bands at 35 k-points) to 57 s (bands at 36 k-points) on 16 vCPUs (AMD EPYC), summing to 2.7 min.", "Together these used 4.2 vCPU-hours."]}}